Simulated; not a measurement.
{"material": "anatase TiO₂ with 1 Hf for Ti in 16 formula units, stress-free", "wanted": "its permittivity, soft modes and gap, as a capacitor's dielectric", "series": ["anatase TiO₂ with 1 M for Ti in 16 formula units, stress-free: M changes", "anatase TiO₂ with n times 1 Hf for Ti, in the lowest arrangement found, stress-free: the share changes", "anatase TiO₂ with n times 1 Hf for Ti, with its cations in a quasi-random order, stress-free: the share changes"], "method": "Plane-wave PAW DFT in VASP 6.6.1 (a patched build, r10), at 0 K and without spin, in a neutral periodic cell, Ti₁₅HfO₃₂. It has a cutoff of 600 eV, mostly the GW potentials, a correction for Pulay stress, and 4 k-points, moved a quarter of a step off Γ. The learned potential PET-MAD searched for distortions from 34 shaken starts, and PBEsol relaxed its lowest minimum. Each functional relaxed the atoms and the lattice itself, and went on downhill wherever a vibration at Γ was unstable, alone or with a strain, whose stiffness was taken from the learned potential. So only distortions with this cell's period were tried. Force constants are by central differences: along all 141 directions in PBEsol, and along the soft and polar ones (25 in r²SCAN+rVV10 and 24 in the LDA) in the others, with PBEsol's between the rest. Optical permittivities and Born charges are by perturbation theory, which VASP doesn't have for meta-GGAs. So each permittivity that is labelled r²SCAN+rVV10 has that functional's structure and forces, but PBEsol's optical part and Born charges on that structure. For fields of 1 MV/cm, the atoms are relaxed at fixed strain under the field's forces on their zero-field Born charges, with the symmetry that the field leaves. Gaps are on a finer mesh through Γ. A hybrid's is for the r²SCAN+rVV10 structure, as PBEsol's gap there plus the hybrid's change from it on a coarse mesh. The dielectric-dependent hybrid is PBE0 with its share of exact exchange set to 1 over PBEsol's mean optical permittivity there.", "definitions": "Permittivities are relative and at fixed strain, for one domain with classical ions at 0 K, and have no part from moving walls, hopping defects or carriers. a, b and c are the conventional axes of the ideal anatase structure, as this cell deforms them. Where it shears them, values along a, b and c are along the three perpendicular directions that lie nearest to them. A mean is a third of the trace. A numerical range is for every force constant being 0.1 eV/Å² stiffer or softer, and a permittivity is given as over a value where a direction that carries a dipole is too flat to resolve. The permittivity between two fields is the change in electric displacement over the change in field, each applied to the relaxed cell. An axis's soft mode is the lowest transverse vibration that gives at least a tenth of the ions' permittivity along it, or else the one that gives most. Where several give about a tenth, a slight change in the forces can change which that is. A negative frequency is an imaginary one. A polar distortion is one that allows a polarisation which the ions on their ideal sites wouldn't, and may be only a dopant's off-centring. Shifts are from the nearest ideal sites, less the anions' mean shift. Their polarisation has no part from the electrons, and includes that of the atoms that move around a dopant or vacancy, which isn't ferroelectricity. Space groups hold within 0.012 Å, and coordinations are Hoppe's effective ones. A cell's framework is the bonds of the cations on Ti's sites, up to 1.3 times each one's mean length. The cell counts as its phase while it keeps most of the ideal framework's bonds, gains few others, and keeps roughly its shape, so it may be tilted, distorted, or rebuilt around a dopant.", "known_errors": ["Against measurements, where the first method is judged by marks that were set beforehand. In these checks alone, a cell with any polar distortion counts as having a 1/ε of 0, since none of the measured crystals is ferroelectric.", "1/ε of rutile, anatase, SnO₂ and GeO₂ at room temperature, in r²SCAN+rVV10, PBEsol and the LDA: 7 values are off by a mean 27%, 31% and 21%, or with signs −23%, −31% and −19% (mark 20%). That misses.", "1/ε of rutile, titanates and BaZrO₃ under 50 K, in r²SCAN+rVV10, PBEsol and the LDA: 6 values are off by a mean 32%, 49% and 31%, or with signs −27%, −49% and −2.7% (mark 20%). That misses.", "1/ε between undoped oxides or their axes, in r²SCAN+rVV10, PBEsol and the LDA: 20 changes are off by 23%, 24% and 26% of their mean size (mark 50%); the sign is right in 20, 20 and 20 of 20 (mark 80%). That passes. Scored again afterwards, with each polar cell's own permittivity: 20 changes are off by 24%, 26% and 26% of their mean size; the sign is right in 20, 19 and 20 of 20.", "1/ε with doping or alloying, in rutile, perovskites and MgO, where Al in rutile has only a sign, in r²SCAN+rVV10, PBEsol and the LDA: 7 changes are off by 132%, 122% and 136% of their mean size (mark 50%); the sign is right in 8, 5 and 7 of 10 (mark 80%). That misses. Scored again afterwards, with each polar cell's own permittivity: 7 changes are off by 62%, 72% and 63% of their mean size; the sign is right in 8, 6 and 7 of 10.", "SrTiO₃'s permittivity between ±1 MV/cm at room temperature, from a fit that is probably extrapolated, and which of two directions in rutile a field lowers more, in r²SCAN+rVV10, PBEsol and the LDA: 1 value is off by 39%, 54% and 17%, or with signs 39%, 54% and 17% (mark 30%); the sign is right in 1, 1 and 1 of 1 (mark 100%). That misses.", "Undoped oxides' soft modes at room temperature, in r²SCAN+rVV10, PBEsol and the LDA: 11 values are off by a mean 17%, 27% and 15%, or with signs −14%, −27% and −9% (mark 15%). That misses.", "Undoped oxides' lattice constants at room temperature, in r²SCAN+rVV10, PBEsol and the LDA: 12 values are off by a mean 0.2%, 0.3% and 1.2%, or with signs −0.2%, −0.3% and −1.2% (mark 0.5%). That passes.", "Undoped oxides' optical permittivity, which for the first method is PBEsol's on its structure, in r²SCAN+rVV10, PBEsol and the LDA: 7 values are off by a mean 15%, 16% and 15%, or with signs 15%, 16% and 15% (mark 10%). That misses.", "Undoped oxides' gaps, mostly optical ones, in HSE06, the dielectric-dependent hybrid, r²SCAN+rVV10, PBEsol and the LDA: 18 values are off by a mean 8%, 6%, 29%, 42% and 40%, or with signs −2.6%, 3.0%, −29%, −42% and −40% (mark 10%); 11 changes are off by 38%, 20%, 38%, 48% and 43% of their mean size (mark 50%); the sign is right in 10, 11, 10, 9 and 10 of 11 (mark 80%). That passes.", "A ferroelectric cell's permittivity is that of one frozen domain. So a dopant or strain that makes it more polar can lower it here, and yet raise it at room temperature, by bringing the Curie point nearer. No such permittivity has a check against measurements.", "A finer k-mesh moved a soft mode's force constant by up to 0.1 eV/Å² in rutile, anatase and SrTiO₃, which is about 3% of a permittivity of 100, and 30% of one of 1,000. Equivalent axes can differ by as much. Four cases were repeated whole on finer meshes, which moved their gaps by under 1%.", "In the first 63 repeats in Quantum ESPRESSO, with other potentials, PBEsol's 1/ε differed by a median 3%. Soft crystals differed more: KTaO₃'s permittivity was about 330 here and 2,500 there, and BaO's 109 and 75.", "A doped cell is one arrangement, and not an average over them. So the arrangement, and the cell's shape, can decide the sign of a change, and of a trend with the share.", "The learned potential slightly favours polar forms. Of the first 135 cells that were searched again from another seed, two ended lower, by 1 and 4 meV per formula unit. "], "static_permittivity_along_a_b_c": {"r²SCAN+rVV10": [61.9, 61.9, 26.4], "PBEsol": [69.7, 69.7, 28.1], "LDA": [55.9, 55.9, 26.1]}, "mean_static_permittivity": {"r²SCAN+rVV10": 50.1, "PBEsol": 55.9, "LDA": 46.0}, "optical_permittivity_along_a_b_c": {"PBEsol on the r²SCAN+rVV10 structure": [6.67, 6.67, 6.1], "PBEsol": [6.66, 6.66, 6.1], "LDA": [6.7, 6.7, 6.1]}, "along b (the most polarisable axis in PBEsol)": {"static_permittivity's_numerical_range": {"r²SCAN+rVV10": [60.8, 63.0], "PBEsol": [68.2, 71.4], "LDA": [55.1, 56.9]}, "permittivity_between_fields_of_±1_MV_per_cm": {"r²SCAN+rVV10": 60.9, "PBEsol": 67.6, "LDA": 55.1}, "polarisation_gained_in_each_field_uC_per_cm2": {"r²SCAN+rVV10": [5.31, 5.31], "PBEsol": [5.9, 5.9], "LDA": [4.79, 4.79]}, "energy_stored_in_each_field_J_per_cm3": {"r²SCAN+rVV10": [2.63, 2.63], "PBEsol": [2.9, 2.9], "LDA": [2.37, 2.37]}}, "soft_mode_along_a_b_c_per_cm": {"r²SCAN+rVV10": [236, 236, 327], "PBEsol": [106, 106, 315], "LDA": [237, 237, 334]}, "its_share_of_the_ions'_permittivity": {"r²SCAN+rVV10": [0.65, 0.65, 0.36], "PBEsol": [0.13, 0.13, 0.55], "LDA": [0.64, 0.64, 0.57]}, "the_cell's_lowest_and_highest_optical_vibration_per_cm": {"PBEsol": [61, 850]}, "gap_eV": {"r²SCAN+rVV10": 2.56, "PBEsol": 2.16, "LDA": 2.13, "HSE06": 3.7, "dielectric-dependent hybrid": 3.55}, "dielectric-dependent_hybrid's_share_of_exact_exchange": 0.154, "space_group": {"r²SCAN+rVV10": "P-4m2", "PBEsol": "P-4m2", "LDA": "P-4m2"}, "a_b_c_A": {"r²SCAN+rVV10": [3.788, 3.788, 9.601], "PBEsol": [3.783, 3.783, 9.628], "LDA": [3.755, 3.755, 9.539]}, "angles_deg": {"r²SCAN+rVV10": [90.0, 90.0, 90.0], "PBEsol": [90.0, 90.0, 90.0], "LDA": [90.0, 90.0, 90.0]}, "volume_per_formula_unit_A3": {"r²SCAN+rVV10": 34.44, "PBEsol": 34.44, "LDA": 33.63}, "mean_polar_shift_of_Ti_along_a_b_c_A": {"r²SCAN+rVV10": [0.0, 0.0, 0.0], "PBEsol": [0.0, 0.0, 0.0], "LDA": [0.0, 0.0, 0.0]}, "what_explains_them_in_r²SCAN+rVV10": {"by_element": {"Ti": {"mean_bond_A": 1.947, "shortest_bond_A": 1.887, "coordination": 6.0, "largest_shift_A": 0.07, "mean_PBEsol_born_charge_along_a_b_c_e": [6.5, 6.5, 5.66]}, "Hf": {"mean_bond_A": 2.04, "shortest_bond_A": 2.018, "coordination": 5.9, "largest_shift_A": 0.0, "mean_PBEsol_born_charge_along_a_b_c_e": [5.94, 5.94, 5.62]}, "O": {"largest_shift_A": 0.1, "mean_PBEsol_born_charge_along_a_b_c_e": [-3.23, -3.23, -2.83]}}, "framework's_bonds": {"ideal": 96, "lost": 0, "new": 0}, "valence_edge": {"over_the_mean_potential_at_the_oxygen_cores_eV": 122.28, "elements'_shares": {"O": 0.97}}, "conduction_edge": {"over_the_mean_potential_at_the_oxygen_cores_eV": 124.84, "elements'_shares": {"Ti": 0.97}}}, "changes": {"from": "anatase TiO₂, stress-free", "1000 over the mean static permittivity": {"r²SCAN+rVV10": -1.0, "PBEsol": -1.4, "LDA": -0.6, "methods_agree_on_the_sign": "yes"}, "the permittivity between fields of ±1 MV/cm along the most polarisable axis": {"r²SCAN+rVV10": 3.6, "PBEsol": 5.0, "LDA": 2.0, "methods_agree_on_the_sign": "yes"}, "the gap, in eV": {"r²SCAN+rVV10": 0.01, "PBEsol": 0.02, "LDA": 0.02, "HSE06": 0.01, "dielectric-dependent hybrid": 0.05, "methods_agree_on_the_sign": "too close to tell"}}, "r²SCAN+rVV10_structure": {"cell_A": [[7.576, 0.0, 0.0], [0.0, 7.576, 0.0], [0.0, 0.0, 9.601]], "fractional_positions": {"Ti": "0.9975 0.0000 0.0074; 0.2500 0.2525 0.4926; 0.9982 0.2518 0.2500; 0.0001 0.5000 0.9994; 0.2500 0.7475 0.4926; 0.9982 0.7482 0.2500; 0.2500 0.5000 0.7479; 0.5025 0.0000 0.0074; 0.7500 0.2499 0.5006; 0.5018 0.2518 0.2500; 0.7500 0.0000 0.7521; 0.4999 0.5000 0.9994; 0.7500 0.7501 0.5006; 0.5018 0.7482 0.2500; 0.7500 0.5000 0.7500", "Hf": "0.2500 0.0000 0.7500", "O": "0.9979 0.0000 0.2107; 0.2500 0.2585 0.6996; 0.9986 0.2508 0.4560; 0.2500 0.0000 0.9685; 0.2500 0.0000 0.5315; 0.9992 0.2514 0.0440; 0.2500 0.2521 0.2893; 0.9915 0.0000 0.8004; 0.9989 0.5000 0.2078; 0.2500 0.7415 0.6996; 0.9986 0.7492 0.4560; 0.2500 0.5000 0.9556; 0.2500 0.5000 0.5344; 0.9992 0.7486 0.0440; 0.2500 0.7479 0.2893; 0.9999 0.5000 0.7928; 0.5021 0.0000 0.2107; 0.7500 0.2501 0.7072; 0.5014 0.2508 0.4560; 0.7500 0.0000 0.9656; 0.7500 0.0000 0.5444; 0.5008 0.2514 0.0440; 0.7500 0.2511 0.2922; 0.5085 0.0000 0.8004; 0.5011 0.5000 0.2078; 0.7500 0.7499 0.7072; 0.5014 0.7492 0.4560; 0.7500 0.5000 0.9569; 0.7500 0.5000 0.5431; 0.5008 0.7486 0.0440; 0.7500 0.7489 0.2922; 0.5001 0.5000 0.7928"}}, "run_times": ["a search with the learned potential PET-MAD (48 atoms): 112 s on 16 vCPUs (AMD EPYC).", "PBEsol relaxation in VASP, 2 runs (48 atoms): 224 to 411 s each on 32 vCPUs (AMD EPYC).", "PBEsol forces on displaced atoms in VASP, 2 runs (48 atoms): 2,387 to 2,429 s each on 32 vCPUs (AMD EPYC).", "r²SCAN+rVV10 relaxation in VASP (48 atoms): 1,334 s on 32 vCPUs (AMD EPYC).", "PBEsol permittivity and Born charges by perturbation theory in VASP, 2 runs (48 atoms): 1,559 to 2,123 s each on 32 vCPUs (AMD EPYC).", "r²SCAN+rVV10 forces on displaced atoms in VASP, 3 runs (48 atoms): 692 to 1,522 s each on 32 vCPUs (AMD EPYC, Intel Xeon).", "r²SCAN+rVV10 relaxation under constant forces in VASP (48 atoms): 1,165 s on 32 vCPUs (AMD EPYC).", "r²SCAN+rVV10 levels on a fine mesh in VASP (48 atoms): 1,575 s on 32 vCPUs (AMD EPYC).", "PBEsol relaxation under constant forces in VASP (48 atoms): 367 s on 32 vCPUs (AMD EPYC).", "PBEsol levels on a fine mesh in VASP, 2 runs (48 atoms): 511 to 1,027 s each on 32 vCPUs (AMD EPYC, Intel Xeon).", "LDA relaxation in VASP (48 atoms): 473 s on 32 vCPUs (Intel Xeon).", "LDA forces on displaced atoms in VASP, 2 runs (48 atoms): 283 to 966 s each on 32 vCPUs (AMD EPYC).", "LDA permittivity and Born charges by perturbation theory in VASP (48 atoms): 1,938 s on 32 vCPUs (AMD EPYC).", "LDA relaxation under constant forces in VASP (48 atoms): 225 s on 32 vCPUs (AMD EPYC).", "LDA levels on a fine mesh in VASP (48 atoms): 463 s on 32 vCPUs (Intel Xeon).", "HSE06 single point in VASP (48 atoms): 2,025 s on 32 vCPUs (AMD EPYC).", "dielectric-dependent hybrid single point in VASP (48 atoms): 1,781 s on 32 vCPUs (Intel Xeon)."]}